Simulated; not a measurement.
{"formula": "Fe2O(SO4)2·8H2O", "space_group": "P-1", "property": "magnetic ground state among collinear orders", "method": {"name": "r²SCAN+U+rVV10 (U = 2.5 eV on Fe)", "program": "dft", "known_error": "On oxides and halides with a U in our tests, it told rightly whether a magnet has a net moment or is an antiferromagnet in 158 of 184, missed measured ordered moments by 0.3 μB on average, and gave an order to 10 of 11 that really have none. Its competing phases and elements may have used any of our builds. Put on one zero, their energies agreed within 0.13 meV per atom in nine of ten, but about one magnetic run in fifty ended in another state."}, "notes": ["The moments are spins alone, and a site's is that within a sphere whose radius is about 0.4 of its atom's shortest bond.", "A label such as Fe1 counts that element's sites, in the structure's order.", "In our tests on oxides, the gap in r²SCAN with a U missed measured ones by 0.5 eV on average, and was about as often too wide as too narrow."], "caution": "Some of these results are doubtful; see the notes after them.", "values": {"magnetic_order": "ferrimagnetic", "kind_of_order_is_decided_in_this_method": true, "net_moment_μB_per_formula_unit": 0.0, "site_moments_μB": {"Fe1": 3.96, "Fe2": -3.92, "O1": -0.06, "O3": 0.04, "O4": 0.09, "O5": -0.04, "O7": 0.04, "O10": 0.05, "O15": 0.05, "O16": -0.05}, "list_of_orders": [{"order": "spins opposed in none of the Fe1–Fe1 pairs at 2.90 Å, all of the Fe1–Fe2 pairs at 3.47 Å, all at 3.55 Å, none at 5.12 Å and all of the Fe2–Fe2 pairs at 7.11 Å", "energy_meV_per_magnetic_atom": -117}, {"order": "spins opposed in none of the Fe1–Fe1 pairs at 2.90 Å, all of the Fe1–Fe2 pairs at 3.47 Å, all at 3.55 Å, none at 5.12 Å and 2/3 of the Fe2–Fe2 pairs at 7.11 Å", "energy_meV_per_magnetic_atom": -117}, {"order": "spins opposed in none of the Fe1–Fe1 pairs at 2.90 Å, all of the Fe1–Fe2 pairs at 3.47 Å, all at 3.55 Å and all at 5.12 Å", "energy_meV_per_magnetic_atom": -117}, {"order": "the ground state's order (spins opposed in none of the Fe1–Fe1 pairs at 2.90 Å, all of the Fe1–Fe2 pairs at 3.47 Å, all at 3.55 Å and all at 5.12 Å)", "energy_meV_per_magnetic_atom": -117}, {"order": "spins opposed in all of the Fe1–Fe1 pairs at 2.90 Å, none of the Fe1–Fe2 pairs at 3.47 Å, all at 3.55 Å and none at 5.12 Å", "energy_meV_per_magnetic_atom": -64}, {"order": "parallel spins", "energy_meV_per_magnetic_atom": 0}]}, "structure": {"cell": {"a": 7.104, "b": 8.876, "c": 10.861, "alpha": 106.58, "beta": 89.07, "gamma": 91.28}, "sites": [["Fe", "2i", 0.1616, 0.1005, 0.0414], ["Fe", "2i", 0.199, 0.8287, 0.7355], ["H", "2i", 0.0079, 0.2631, 0.9028], ["H", "2i", 0.0761, 0.3063, 0.7227], ["H", "2i", 0.0178, 0.0538, 0.6771], ["H", "2i", 0.1427, 0.3762, 1.0061], ["H", "2i", 0.1433, 0.7058, 0.2678], ["H", "2i", 0.1599, 0.9734, 0.5642], ["H", "2i", 0.2443, 0.5985, -0.027], ["H", "2i", 0.2847, 0.3649, 0.5949], ["H", "2i", 0.2731, 0.1047, 0.433], ["H", "2i", 0.2961, 0.6479, 0.485], ["H", "2i", 0.3245, 0.5652, 0.7642], ["H", "2i", 0.3838, 0.3164, 0.7078], ["H", "2i", 0.3677, 0.5728, 0.0801], ["H", "2i", 0.3971, 0.959, 0.4236], ["H", "2i", 0.4718, 0.702, 0.8302], ["H", "2i", 0.4782, 0.711, 0.5698], ["S", "2i", 0.1927, 0.3717, 0.322], ["S", "2i", 0.4704, 0.9018, 0.1514], ["O", "2i", 0.0159, 0.6459, 0.6767], ["O", "2i", 0.0284, 0.7544, 0.2523], ["O", "2i", 0.0514, 0.2855, 0.9929], ["O", "2i", 0.0799, 0.9433, 0.8867], ["O", "2i", 0.0718, 0.951, 0.6303], ["O", "2i", 0.2452, 0.5364, 0.3382], ["O", "2i", 0.2667, 0.2744, 0.1955], ["O", "2i", 0.2873, 0.3827, 0.6879], ["O", "2i", 0.2746, 0.3149, 0.4243], ["O", "2i", 0.2789, 0.9401, 0.1191], ["O", "2i", 0.2889, 0.5176, 0.0087], ["O", "2i", 0.3127, 0.0324, 0.4795], ["O", "2i", 0.3376, 0.6782, 0.8153], ["O", "2i", 0.3429, 0.7251, 0.5635], ["O", "2i", 0.4157, 0.1474, 0.9684], ["O", "2i", 0.4423, 0.9559, 0.7592], ["O", "2i", 0.4543, 0.7762, 0.2139]], "relaxed_in": "r²SCAN+U+rVV10 (U = 2.5 eV on Fe)", "starting_structure": "a measured one from the Crystallography Open Database"}, "ground_state": {"method": "r²SCAN+U+rVV10", "program": "dft", "energy_above_hull_meV_per_atom": 4}, "notes_on_the_results": {"notes": ["By their coarse meshes of k-points, the list's energies can be several meV off.", "Its opposed Fe moments are equal, as in an antiferromagnet, and it counts as ferrimagnetic only because no symmetry relates their sites. Spins are parallel out to 2.87 Å, and opposed in all of the Fe1–Fe2 pairs at 3.44 Å and in all at 3.51 Å.", "No state is clearly lower than this one, of those found from 35 collinear starts. The list's distances and energies, per Fe, are from rougher runs with fewer k-points, on the structure relaxed from parallel spins. With the two compared states relaxed and with the full k-points, this state lies 123 meV per Fe below parallel spins. The list leaves out further states, from −64 up."]}}